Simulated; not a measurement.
{"formula": "K2Cu2Te5", "space_group": "Cmcm", "property": "relaxed structure and formation energy", "method": {"name": "r²SCAN+rVV10", "program": "dft", "known_error": "On compounds with a large volume per atom in our tests, it missed measured formation enthalpies by 0.06 eV per atom and volumes by 1.7% on average. Its competing phases and elements may have used any of our builds. Put on one zero, their energies agreed within 0.13 meV per atom in nine of ten, but about one magnetic run in fifty ended in another state."}, "notes": ["A learned potential took the relaxation's first steps, and DFT finished it. No distortion of lower symmetry was looked for, except any that an order of spins or orbitals brings, so the crystal may be unstable against one.", "The hull is built from a list of measured and predicted phases of these elements, in the same method. Most of those were relaxed by a learned potential and then loosely by DFT, which in a few left the potential's cell as it was.", "In our tests the cohesive energies of 22 transition metals missed by 0.4 eV per atom on average, and a compound carries its elements' errors in proportion.", "A label such as Te1 counts that element's sites, in the structure's order.", "The formation energy is relative to bcc K, fcc Cu and trigonal Te.", "Our list of phases has no other structure of this formula, so none was compared.", "r²SCAN+rVV10 puts Cu's and Ag's filled d levels too high, so such a compound's gap is typically 0.6 to 1.1 eV too narrow, and can close."], "caution": "Some of these results are doubtful; see the notes after them.", "structure": {"cell": {"a": 11.336, "b": 7.699, "c": 11.95}, "sites": [["K", "8e", 0.2046, 0, 0], ["Cu", "8g", 0.1109, 0.4225, 0.25], ["Te", "4c", 0, 0.968, 0.25], ["Te", "8f", 0, 0.3451, 0.0636], ["Te", "8g", 0.1932, 0.7368, 0.25]], "relaxed_in": "r²SCAN+rVV10", "before_relaxation": {"source": "a measured one from the Crystallography Open Database", "space_group": "Cmcm", "cell": {"a": 11.386, "b": 7.756, "c": 11.985}, "sites": [["K", "8e", 0.2033, 0, 0], ["Cu", "8g", 0.113, 0.4288, 0.25], ["Te", "4c", 0, 0.9658, 0.25], ["Te", "8f", 0, 0.3486, 0.0634], ["Te", "8g", 0.1912, 0.7427, 0.25]]}}, "values": {"formation_energy_eV_per_atom": -0.507, "energy_above_hull_meV_per_atom": 7, "cohesive_energy_eV_per_atom": 3.02, "band_gap_eV": 0.0, "states_at_fermi_level_per_eV_per_atom": 0.07, "unenhanced_sommerfeld_coefficient_mJ_per_K2_per_mol_of_atoms": 0.17, "density_g_per_cm3": 5.37, "volume_Å3_per_atom": 28.97, "magnetic_order": "none", "formation_energy_with_spin_orbit_eV_per_atom": -0.503, "band_gap_with_spin_orbit_eV": 0.0, "states_at_fermi_level_with_spin_orbit_per_eV_per_atom": null, "dimensions_of_bonding": 3, "is_polar": false, "nearest_neighbours_Å": {"Cu–Cu": 2.51, "Cu–Te": 2.59, "Te–Te": 2.82, "K–Te": 3.61}, "neighbours": {"K": "10 Te at 3.61 to 3.79 Å and 2 Cu at 3.70 Å", "Cu": "1 Cu at 2.51 Å and 4 Te (1 at 2.59, 2 at 2.63 and 1 at 2.64 Å) [CuTe₄ tetrahedron, angles 102 to 116°]", "Te1": "2 Te at 2.82 Å (102° apart) and 4 K at 3.79 Å", "Te2": "2 Cu at 2.63 Å, 1 Te at 2.83 Å and 4 K (2 at 3.61 and 2 at 3.63 Å)", "Te3": "2 Cu at 2.59 and 2.64 Å, 1 Te at 2.82 Å and 4 K (2 at 3.61 and 2 at 3.69 Å)"}, "shortest_distances_of_other_pairs_Å": {"K–K": 3.98}, "lowest_mixture_of_other_formulas": [{"formula": "K2Cu5Te5", "space_group": "Cmcm", "share_of_atoms": 0.533, "formation_energy_eV_per_atom": -0.423, "structure_is_from": "the Materials Project"}, {"formula": "K2Te5", "space_group": "C2/m", "share_of_atoms": 0.467, "formation_energy_eV_per_atom": -0.619, "structure_is_by_analogy": true}], "energy_above_that_mixture_meV_per_atom": 7}, "measured": ["Measured at an unlisted temperature: a = 11.386 Å, b = 7.756 Å and c = 11.985 Å (Inorganic Chemistry, 2001; COD 4319350). The relaxed volume is 1.5% smaller. In the measured cell, the relaxed fractional coordinates put every atom within 0.06 Å of its measured place."], "notes_on_the_results": {"notes": ["The values with spin–orbit coupling rest on a further run, with no atom moved. All the others leave it out. The states vary steeply with energy near the Fermi level, so their average can be far from the density at that level itself.", "The states at the Fermi level are averaged over about 0.1 eV. Its bands overlap so little that this average may be what gives it most of them, so they and the Sommerfeld coefficient are only rough.", "Through its 4 Te, Cu shares an edge with 1 Cu, and corners with 2 Cu (Cu–Te–Cu 144°). That count leaves out K.", "The relaxed crystal is itself among the listed phases, one from the Materials Project, and the Materials Project or the COD lists a sample in its space group.", "No lower state came from starting with parallel spins.", "It has no gap, as the valence and conduction bands overlap, by at least 0.04 eV.", "With spin–orbit coupling it has no gap, as the valence and conduction bands overlap by at least 0.07 eV. Without it there is none, as they overlap by at least 0.04 eV. The two overlaps come from different k-points, so a change in them needn't all be the coupling's."]}, "run_times": {"relaxation_and_ground_state": ["The learned potential PET-MAD, first guess at the structure, which DFT may not use (18 atoms): 10 s on 4 vCPUs (Intel Xeon).", "r²SCAN+rVV10 single point, 4 runs (18 atoms): from 31 s (18 k-points, spin-polarised) to 1.8 min (180 k-points) on 4 vCPUs, summing to 4.2 min.", "r²SCAN+rVV10 single point (18 atoms, 75 k-points, spin-polarised, light settings): 9 s on 16 vCPUs (AMD EPYC).", "r²SCAN+rVV10 relaxation (18 atoms, 96 k-points, 6 steps): 31 s on 16 vCPUs (AMD EPYC).", "r²SCAN+rVV10 single point with band energies, 3 runs (18 atoms, 96 k-points): from 28 s (bands at 19 k-points) to 60 s (bands at 79 k-points) on 4 vCPUs (Intel Xeon), summing to 2.1 min.", "r²SCAN+rVV10 single point with density of states (18 atoms, 63 k-points, 504-point k-mesh for the density of states): 2.8 min on 4 vCPUs (Intel Xeon Platinum 8375C).", "r²SCAN+rVV10+SOC single point with density of states (18 atoms, 63 k-points, 504-point k-mesh for the density of states): 24 min on 16 vCPUs (Intel Xeon).", "r²SCAN+rVV10+SOC single point with band energies (18 atoms, 63 k-points, bands at 12 k-points): 29 s on 16 vCPUs (AMD EPYC).", "Together these used 7.4 vCPU-hours."]}}